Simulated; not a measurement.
{"formula": "TlPd3O4", "space_group": "Fm-3m", "property": "electric field gradients and quadrupole couplings", "method": {"name": "r²SCAN", "program": "dft", "known_error": "In our tests on 74 crystals, 83 quadrupole couplings of various elements lay typically 10% from the measured ones, and within 25% four times in five, though small ones can be far off."}, "notes": ["The gradients are for atoms at rest. Vzz is the tensor's principal value of largest size. A coupling is the size of eQVzz/h, for the isotope's tabulated quadrupole moment Q (Stone, IAEA, INDC(NDS)-0833, 2021). A site's number counts its element's sites in the structure's order.", "Spin–orbit coupling is left out, which can move the gradients at and beside Tl. In our tests it moved some heavy elements' by next to nothing, and Bi's in Bi₂Se₃ by over half.", "The remaining notes are on the crystal's structure and ground state.", "In our tests on compounds of Rh, Ir, Pd, Pt or Au with oxygen or a halogen, the gap in r²SCAN was typically 30 to 50% narrower than HSE06's, which may itself be too wide.", "With spin–orbit coupling a gap in r²SCAN is usually too narrow, so it needn't be nearer the real one than the gap without."], "values": {"sites": {"Tl1": {"Vzz_1e21_V_per_m2": 0.0}, "Tl2": {"Vzz_1e21_V_per_m2": 0.0}, "Pd": {"Vzz_1e21_V_per_m2": null}, "O": {"Vzz_1e21_V_per_m2": -6.88, "asymmetry": 0.0, "Vzz_axis": "along ⟨111⟩", "isotope": "17O", "quadrupole_coupling_size_MHz": 4.26, "highest_NQR_line_MHz": 1.28}}}, "structure": {"cell": {"a": 9.621}, "sites": [["Tl", "4a", 0, 0, 0], ["Tl", "4b", 0.5, 0.5, 0.5], ["Pd", "24d", 0, 0.25, 0.25], ["O", "32f", 0.1418, 0.1418, 0.1418]], "relaxed_in": "r²SCAN", "starting_structure": "a calculated one from the Materials Project"}, "ground_state": {"method": "r²SCAN", "program": "dft", "energy_above_hull_meV_per_atom": 0, "magnetic_order": "none"}, "notes_on_the_results": {"notes": ["In 10²¹ V/m², Vzz comes out as −4.3 (asymmetry 0.33) at Pd. That isn't given as a value, since it's what is left of large parts that cancel, on which our codes have disagreed.", "Among the atoms of O, Vzz lies along 4 different directions.", "By Löwdin's projections, O's p orbital along the axis of Vzz holds 1.72 electrons, and the two across it 1.59 each on average. These counts move charge from anions to cations, so they compare only between sites with like neighbours, and to about 0.03 electron. In our tests an imbalance of under 0.2 electron followed the gradient poorly."]}, "run_times": {"this_property": ["r²SCAN single point with electric field gradients (16 atoms, 6×6×6 k-mesh): 8 s on 4 vCPUs (AMD EPYC).", "r²SCAN single point (16 atoms, 6×6×6 k-mesh): 9 s on 4 vCPUs (AMD EPYC).", "Together these used 68 vCPU-seconds."]}}